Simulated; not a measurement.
{"formula": "NaPuCl4", "space_group": "P4/mmm", "property": "relaxed structure and formation energy", "method": {"name": "r²SCAN+U (U = 1 eV on Pu)", "program": "dft", "known_error": "On 18 oxides and halides of Np and Pu in our tests, each left out of the fit of its elements' energies, it missed measured formation enthalpies by 0.04 eV per atom on average, but, partly against estimated enthalpies, it put some halides 0.05 to 0.27 too low."}, "notes": ["A learned potential took the relaxation's first steps, and DFT finished it. No distortion of lower symmetry was looked for, except any that an order of spins or orbitals brings, so the crystal may be unstable against one.", "The values with spin–orbit coupling rest on a further run, with no atom moved and the spins started along c. All the others leave it out.", "The hull is built from a list of measured and predicted phases of these elements, in the same method. Most of those were relaxed by a learned potential and then loosely by DFT, which in a few left the potential's cell as it was.", "The energies of the metals with a U, and of O₂, F₂ and Cl₂, each have a shift that is fitted to measured formation enthalpies.", "The density takes Pu's mass number as 244.", "The formation energy is relative to bcc Na, Pu's fitted energy and Cl₂'s fitted energy.", "Our list of phases has no other structure of this formula, so none was compared.", "The moments on plutonium are the spins alone, without the orbital moment, which opposes the spin and is usually as large or larger. The real moments on plutonium, and their order, may be quite different, or they may vanish. With five 5f electrons plutonium's real moment is about 1 μB at most, and with six it is zero, so a larger spin here doesn't mean a larger real moment.", "Plutonium has no stable isotope, so this crystal is radioactive.", "The formation energy isn't corrected for spin–orbit coupling.", "In our tests on NpO₂ and PuO₂, the gap in r²SCAN+U was 0.9 to 1.4 eV too narrow (against the measured gaps in McCleskey et al., J. Appl. Phys. 113, 013515, 2013).", "With spin–orbit coupling a gap in r²SCAN+U is usually too narrow, so it needn't be nearer the real one than the gap without.", "r²SCAN+U can choose the wrong magnetic order, or give one to a crystal that really has none."], "caution": "Some of these results are doubtful; see the notes after them.", "structure": {"cell": {"a": 4.737, "c": 6.824}, "sites": [["Na", "1a", 0, 0, 0], ["Pu", "1d", 0.5, 0.5, 0.5], ["Cl", "4i", 0, 0.5, 0.2606]], "relaxed_in": "r²SCAN+U (U = 1 eV on Pu)", "before_relaxation": {"source": "a calculated one from the Alexandria database", "space_group": "P4/mmm", "cell": {"a": 4.733, "c": 6.891}, "sites": [["Na", "1a", 0, 0, 0], ["Pu", "1d", 0.5, 0.5, 0.5], ["Cl", "4i", 0, 0.5, 0.2636]]}}, "values": {"formation_energy_eV_per_atom": -2.31, "energy_above_hull_meV_per_atom": 26, "band_gap_eV": 1.66, "gap_is_direct": false, "least_direct_gap_eV": 1.83, "density_g_per_cm3": 4.43, "volume_Å3_per_atom": 25.52, "magnetic_order": "ferromagnetic", "kind_of_order_is_decided_in_this_method": false, "net_moment_μB_per_formula_unit": 5.0, "band_gap_with_spin_orbit_eV": 1.55, "dimensions_of_bonding": 3, "is_polar": false, "nearest_neighbours_Å": {"Pu–Cl": 2.88, "Na–Cl": 2.96}, "neighbours": {"Na": "8 Cl at 2.96 Å [NaCl₈ cube]", "Pu": "8 Cl at 2.88 Å [PuCl₈ cube]", "Cl": "2 Pu at 2.88 Å and 2 Na at 2.96 Å"}, "lowest_mixture_of_other_formulas": [{"formula": "PuCl3", "space_group": "P6_3/m", "share_of_atoms": 0.667, "formation_energy_eV_per_atom": -2.461, "structure_is_from": "the Materials Project"}, {"formula": "NaCl", "space_group": "Fm-3m", "share_of_atoms": 0.333, "formation_energy_eV_per_atom": -2.086, "structure_is_from": "the Materials Project"}], "energy_above_that_mixture_meV_per_atom": 26}, "notes_on_the_results": {"notes": ["The lowest orders that were compared lie within 1 meV per magnetic atom of each other, so in this method the crystal would order only below about 10 K, if at all, unless other pairs of spins couple more strongly.", "Through its 8 Cl, Na shares edges with 4 Na and 8 Pu. Through its 8 Cl, Pu shares edges with 8 Na and 4 Pu.", "The magnetic order is undecided, since the lowest states are too close to rank with confidence.", "An order of the f orbitals strains the crystal by up to 0.9% and shifts atoms by up to 0.03 Å, which is averaged out in the structure that is given. Before that averaging, Pu has 8 Cl (2 at 2.85, 4 at 2.88 and 2 at 2.90 Å).", "Occupations of the f shells' natural orbitals, out of 1 for each spin, with U = 1 eV on Pu: Pu, majority 0.99 × 5, 0.10, 0.04 and minority 0.06, 0.02 × 3, 0.01 × 3. These 5f orbitals are found without spin–orbit coupling, which would mix them, so the real states are combinations of them.", "The electrons with a U may settle in several states, and this is the lowest that a search found in this cell. The orbitals with a U have less symmetry than the starting structure, and the atoms were free to follow.", "The band gap is indirect, from Z to A. Both edges of the gap belong to the majority spin. The least direct gap within one spin lies at Z."]}, "run_times": {"relaxation_and_ground_state": ["The learned potential PET-OMat, first guess at the structure, which DFT may not use (6 atoms): 8 s on 4 vCPUs (AMD EPYC).", "r²SCAN+U single point, 22 runs (spin-polarised): from 10 s to 59 s (both of those: 6 atoms, 64 k-points) on 4 vCPUs, summing to 8.3 min.", "r²SCAN+U single point (24 atoms, 25 k-points, spin-polarised, light settings): 20 s on 16 vCPUs (Intel Xeon).", "r²SCAN+U search for the lowest filling of the orbitals, 3 runs (6 atoms, spin-polarised, light settings): from 13 s (18 k-points) to 40 s (3×3×3 k-mesh) on 4 vCPUs, summing to 69 s.", "r²SCAN+U relaxation (6 atoms, 64 k-points, spin-polarised, 7 steps): 83 s on 4 vCPUs (AMD EPYC).", "r²SCAN+U relaxation, 5 runs (spin-polarised): from 40 s to 61 s (both of those: 6 atoms, 240 k-points, 2 steps) on 16 vCPUs, summing to 4.0 min.", "r²SCAN+U single point with band energies (6 atoms, 240 k-points, bands at 142 k-points, spin-polarised): 24 s on 16 vCPUs (Intel Xeon).", "r²SCAN+U single point with band energies, 2 runs (6 atoms, spin-polarised): 27 s (36 k-points, bands at 18 k-points) and 1.7 min (240 k-points, bands at 21 k-points) on 4 vCPUs (Intel Xeon).", "r²SCAN+U+SOC single point with band energies (6 atoms, 36 k-points, bands at 18 k-points): 78 s on 4 vCPUs (AMD EPYC).", "r²SCAN+U+SOC single point with band energies (6 atoms, 36 k-points, with a search for the band edges over many further k-points): 3.0 min on 16 vCPUs (Intel Xeon).", "Together these used 3.0 vCPU-hours."]}}